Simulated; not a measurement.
{"formula": "LaTiSn", "space_group": "P4/nmm", "property": "orbital make-up of the electronic states", "method": {"name": "r²SCAN, with Löwdin's projections of the states", "program": "our DFT code", "known_error": "In our tests on 61 crystals, our DFT code and VASP agreed within 0.05 eV on a centre and 1 point on a share nine times in ten, but another choice of orbitals often changes a share by 10 to 60% of itself, and typically moves a centre by 0.1 eV, or by 0.3 for an early metal's d and 0.7 for a metal's p."}, "notes": ["Our DFT code projects the states on free atoms' orbitals, made orthogonal by Löwdin's method, and our own script averages over energy, so counts and shares are approximate.", "A shell's centre is the mean energy of the middle 80% of its filled states, over all its element's atoms, and its marks are the means around their 10% and 90% points. Its count includes its share of the bonds, so a formally empty shell has one too.", "Energies are from the Fermi level, and states are counted down to −12 eV, or −17 for La 5d, Ti 3d, Sn 5s and Sn 5p. A shell may have gaps between its marks, so its centre is a mean and needn't be a level. Weight in a distant band can pull a mark far out, and the centre too.", "Densities of states are of both spins, and are converged to about 5%, except beside narrow peaks and in dips. Those at the Fermi level are averaged over about 0.1 eV, so beside a steep edge they take in its tail.", "The rest of the states lies in shells that aren't named, such as most elements' outer s, or in no orbital, as between the atoms. Most metals' empty p shells aren't projected on, so their neighbours' counts and shares take in part of that weight.", "The d shell of La is wide enough to take in part of the neighbours' states, so its weight in the filled states and at the Fermi level can be too high.", "The f shell of La is empty in the free atom, so its count is mixed in from other states, and its weight in the filled states and at the Fermi level depends much on the projection.", "These states are calculated without spin–orbit coupling, which would split Sn 5p.", "The remaining notes are on the crystal's structure and ground state.", "r²SCAN can give a metal moments that are too large, or that the real one lacks, and can choose the wrong order."], "caution": "The crystal's structure or ground state is in some doubt; see the notes after the results.", "structure": {"origin_choice": 2, "cell": {"a": 4.38, "c": 8.525}, "sites": [["La", "2c", 0.25, 0.25, 0.3519], ["Ti", "2a", 0.75, 0.25, 0], ["Sn", "2c", 0.25, 0.25, 0.7755]], "relaxed_in": "r²SCAN", "starting_structure": "a calculated one from the Alexandria database"}, "values": {"filled_shells": {"La 5d": {"electrons_per_atom": 2.2, "centre_eV": -1.46, "lower_mark_eV": -5.1, "upper_mark_eV": -0.3}, "La 4f": {"electrons_per_atom": 0.1, "centre_eV": -1.15, "lower_mark_eV": -3.5, "upper_mark_eV": -0.3}, "Ti 3d": {"electrons_per_atom": 2.8, "centre_eV": -1.12, "lower_mark_eV": -3.0, "upper_mark_eV": -0.2}, "Sn 5s": {"electrons_per_atom": 1.4, "centre_eV": -7.32, "lower_mark_eV": -7.9, "upper_mark_eV": -6.0}, "Sn 5p": {"electrons_per_atom": 3.2, "centre_eV": -1.97, "lower_mark_eV": -3.3, "upper_mark_eV": -0.9}}, "states_at_the_fermi_level_per_eV_per_atom": 0.61, "mean_states_per_eV_per_atom_in_ranges_from_the_fermi_level": {"−1.5 to 0 eV": 0.96, "−0.3 to 0 eV": 0.87, "0 to 0.3 eV": 0.56, "0 to 1.5 eV": 1.04}, "shares_at_the_fermi_level_percent": {"Ti 3d": 51, "La 5d": 30, "Sn 5p": 8, "La 4f": 2, "Sn 5s": 1, "the rest": 9}, "states_at_the_fermi_level_per_eV_per_atom_of_its_element": {"La 5d": 0.55, "La 4f": 0.04, "Ti 3d": 0.94, "Sn 5s": 0.01, "Sn 5p": 0.14}}, "ground_state": {"method": "r²SCAN", "program": "our DFT code", "energy_above_hull_meV_per_atom": 71, "magnetic_order": "ferrimagnetic"}, "notes_on_the_results": {"notes": ["Within 1.5 eV of the Fermi level the density of states, per eV and atom and averaged over about 0.1 eV, is highest (1.78) at the upper end of that range. Within 1.5 eV of the Fermi level it is lowest (0.53) at +0.30 eV.", "The remaining notes are on the crystal's structure and ground state.", "In its magnetic order, a distortion shifts atoms by up to 0.01 Å, which is averaged out in the structure that is given."]}, "run_times": {"this_property": ["Our DFT code, r²SCAN single point with density of states (24 atoms, 192 k-points, 675-point k-mesh for the density of states, spin-polarised): 7.3 min on 16 vCPUs (Intel Xeon)."]}}